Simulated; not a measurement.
{"formula": "YCo2Ga2", "space_group": "P4/nmm", "property": "orbital make-up of the electronic states", "method": {"name": "r²SCAN, with Löwdin's projections of the states", "program": "our DFT code", "known_error": "In our tests on 61 crystals, our DFT code and VASP agreed within 0.05 eV on a centre and 1 point on a share nine times in ten, but another choice of orbitals often changes a share by 10 to 60% of itself, and typically moves a centre by 0.1 eV, or by 0.3 for an early metal's d and 0.7 for a metal's p."}, "notes": ["Our DFT code projects the states on free atoms' orbitals, made orthogonal by Löwdin's method, and our own script averages over energy, so counts and shares are approximate.", "A shell's centre is the mean energy of the middle 80% of its filled states, over all its element's atoms, and its marks are the means around their 10% and 90% points. Its count includes its share of the bonds, so a formally empty shell has one too.", "Energies are from the Fermi level, and states are counted down to −12 eV, or −17 for Y 4d, Ga 4s and Ga 4p. A shell may have gaps between its marks, so its centre is a mean and needn't be a level. Weight in a distant band can pull a mark far out, and the centre too.", "Densities of states are of both spins, and are converged to about 5%, except beside narrow peaks and in dips. Those at the Fermi level are averaged over about 0.1 eV, so beside a steep edge they take in its tail.", "The rest of the states lies in shells that aren't named, such as most elements' outer s, or in no orbital, as between the atoms. Most metals' empty p shells aren't projected on, so their neighbours' counts and shares take in part of that weight.", "The d shell of Y is wide enough to take in part of the neighbours' states, so its weight in the filled states and at the Fermi level can be too high.", "The remaining notes are on the crystal's structure and ground state.", "r²SCAN puts the magnetic metals Cr, Fe and Co too low in energy beside many of their compounds, so one that has been made can seem unstable, most of all where that element is among its competing phases.", "r²SCAN can give a metal moments that are too large, or that the real one lacks, and can choose the wrong order."], "caution": "The crystal's structure or ground state is in some doubt; see the notes after the results.", "structure": {"origin_choice": 2, "cell": {"a": 4.115, "c": 9.441}, "sites": [["Y", "2c", 0.25, 0.25, 0.2389], ["Co", "2a", 0.75, 0.25, 0], ["Co", "2c", 0.25, 0.25, 0.6267], ["Ga", "2b", 0.75, 0.25, 0.5], ["Ga", "2c", 0.25, 0.25, 0.8746]], "relaxed_in": "r²SCAN", "starting_structure": "a calculated one from the Alexandria database"}, "values": {"filled_shells": {"Y 4d": {"electrons_per_atom": 2.0, "centre_eV": -2.61, "lower_mark_eV": -6.9, "upper_mark_eV": -0.5}, "Co 3d": {"electrons_per_atom": 8.0, "centre_eV": -1.55, "lower_mark_eV": -3.1, "upper_mark_eV": -0.6}, "Ga 4s": {"electrons_per_atom": 1.2, "centre_eV": -6.84, "lower_mark_eV": -9.0, "upper_mark_eV": -3.2}, "Ga 4p": {"electrons_per_atom": 2.4, "centre_eV": -2.92, "lower_mark_eV": -6.3, "upper_mark_eV": -0.9}}, "states_at_the_fermi_level_per_eV_per_atom": 0.69, "mean_states_per_eV_per_atom_in_ranges_from_the_fermi_level": {"−1.5 to 0 eV": 1.36, "−0.3 to 0 eV": 0.62, "0 to 0.3 eV": 0.68, "0 to 1.5 eV": 0.61}, "shares_at_the_fermi_level_percent": {"Co 3d": 57, "Ga 4p": 19, "Y 4d": 16, "Ga 4s": 3, "the rest": 6}, "states_at_the_fermi_level_per_eV_per_atom_of_its_element": {"Y 4d": 0.57, "Co 3d": 0.97, "Ga 4s": 0.043, "Ga 4p": 0.33}}, "ground_state": {"method": "r²SCAN", "program": "our DFT code", "energy_above_hull_meV_per_atom": 146, "magnetic_order": "antiferromagnetic"}, "notes_on_the_results": {"notes": ["Within 1.5 eV of the Fermi level the density of states, per eV and atom and averaged over about 0.1 eV, is highest (2.98) at −0.95 eV. It stays above half of that from −1.18 to −0.68 eV. Within 1.5 eV of the Fermi level it is lowest (0.34) at +1.30 eV.", "The remaining notes are on the crystal's structure and ground state.", "Another structure of this formula, one from OQMD in space group I4/mmm, lies 52 meV per atom below the crystal."]}, "run_times": {"this_property": ["Our DFT code, r²SCAN single point with density of states (10 atoms, 324 k-points, 1,792-point k-mesh for the density of states, spin-polarised): 2.5 min on 16 vCPUs (Intel Xeon)."]}}